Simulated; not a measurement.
{"formula": "MoTe4Br", "space_group": "P-1", "property": "one free layer's structure and bands, and the energy to peel it off the crystal", "method": {"name": "r²SCAN+rVV10, with HSE06 for the gap that is marked so", "program": "dft", "known_error": "In our tests its exfoliation energies lay within the wide scatter of measurements for three crystals and 35% under the one measurement for a fourth, the gaps of 11 monolayers were on average a fifth narrower than tunnelling spectra give on a substrate (which itself narrows them), and the ionisation energies of three dichalcogenides were within 0.15 eV of the usual values on a substrate, so that with the narrow gaps their affinities came out 0.4 to 0.6 eV too large, while wide-gap BN's ionisation energy was 1.5 eV too small. Those tests were all without HSE06."}, "notes": ["Here k is in the reciprocal vectors of the layer's cell.", "The layer's other figures leave out spin–orbit coupling.", "The shortest contact between the crystal's layers is Te–Br.", "The layer was relaxed with about 14 Å of vacuum between its images, keeping its symmetry, and wasn't tested for distortions or unstable vibrations. Its cell is converged to about 0.3% by its stress, with any steps made between relaxations in fixed cells.", "The space group and the ground state are the bulk crystal's, as are the sizes of the errors in the later notes, though their warnings about the method hold for the layer too.", "The remaining notes are on the crystal's structure and ground state.", "Without spin–orbit coupling, a narrow gap in r²SCAN+rVV10 of a compound of Sb, Te, Hg or Tl can be too wide as well as too narrow."], "caution": "Some of these results are doubtful; see the notes after them.", "values": {"exfoliation_energy_meV_per_Å2": 18.8, "exfoliation_energy_meV_per_atom": 87, "layer_band_gap_eV": 1.26, "layer_gap_is_direct": null, "layer_least_direct_gap_eV": 1.33, "layer_least_direct_gap_at": "Γ", "layer_band_gap_hse06_eV": 1.64, "layer_band_gap_with_spin_orbit_eV": 1.2, "layer_ionisation_energy_eV": 5.31, "layer_electron_affinity_eV": 4.05, "layer_magnetic_order": "none", "layer_thickness_between_outermost_nuclei_Å": 4.58, "layer_strain_when_freed_percent": {"least": -2.1, "greatest": 0.0}, "layer_spacing_in_the_crystal_Å": 6.6, "shortest_contact_between_layers_Å": 3.67}, "structure": {"free_layer": {"layer_group_in_its_standard_setting": "c2/m11", "cell": {"a": 6.834, "b": 8.66, "gamma": 113.24}, "columns": ["element", "x", "y", "height_Å"], "atoms": [["Mo", 0.218, 0.0, 0.0], ["Mo", 0.782, 0.0, 0.0], ["Te", 0.9824, 0.9647, -2.292], ["Te", 0.5537, 0.1075, -1.904], ["Te", 0.3901, 0.7802, -1.262], ["Te", 0.1337, 0.2675, -0.859], ["Te", 0.8663, 0.7325, 0.859], ["Te", 0.6099, 0.2198, 1.262], ["Te", 0.4463, 0.8925, 1.904], ["Te", 0.0177, 0.0353, 2.292], ["Br", 0.755, 0.5101, -1.513], ["Br", 0.245, 0.4899, 1.513]], "relaxed_in": "r²SCAN+rVV10"}, "bulk_crystal": {"cell": {"a": 6.848, "b": 7.882, "c": 7.962, "alpha": 112.76, "beta": 102.87, "gamma": 101.44}, "sites": [["Mo", "2i", 0.2177, 0.5001, 0.4985], ["Te", "2i", 0.0354, 0.3851, 0.7283], ["Te", "2i", 0.1214, 0.8311, 0.6748], ["Te", "2i", 0.3895, 0.3578, 0.1906], ["Te", "2i", 0.4611, 0.2625, 0.5646], ["Br", "2i", 0.2561, 0.901, 0.083]], "relaxed_in": "r²SCAN+rVV10", "starting_structure": "a calculated one from the Materials Project"}}, "ground_state": {"method": "r²SCAN+rVV10", "program": "dft", "energy_above_hull_meV_per_atom": 0, "magnetic_order": "none"}, "notes_on_the_results": {"notes": ["The layer's gap comes out indirect, with its valence top at k = (0, 0.5) and its conduction bottom at Γ, but by under 0.1 eV, too little for the method to settle.", "In HSE06, by the DFT code, at the same positions and without spin–orbit coupling, the layer's gap is 1.64 eV, direct or nearly so. The crystal's gap in HSE06 is 1.32 eV.", "In the DFT code's r²SCAN+rVV10, the layer's gap is 1.20 eV with spin–orbit coupling and 1.26 eV without."]}, "run_times": {"this_property": ["r²SCAN+rVV10 single point, 10 runs (12 atoms): from 11 s to 16 s (both of those: 120 k-points) on 16 vCPUs (AMD EPYC), summing to 2.3 min.", "r²SCAN+rVV10 single point, 2 runs (12 atoms, cell with vacuum): 14 s (9 k-points) and 21 s (16 k-points) on 4 vCPUs (AMD EPYC).", "r²SCAN+rVV10 relaxation in a fixed cell, 8 runs (12 atoms, 20 k-points, cell with vacuum): from 15 s (6 steps) to 30 s (8 steps) on 16 vCPUs (AMD EPYC), summing to 2.8 min.", "r²SCAN+rVV10 single point with band energies, 4 runs (12 atoms): from 15 s (12 k-points, bands at 24 k-points) to 25 s (16 k-points, bands at 50 k-points, cell with vacuum) on 16 vCPUs (AMD EPYC), summing to 82 s.", "HSE06 single point with band energies, 2 runs (12 atoms): 30 s (9 k-points, bands at 3 k-points, cell with vacuum) and 39 s (48 k-points, bands at 5 k-points) on 32 vCPUs (AMD EPYC).", "HSE06 single point (12 atoms, 48 k-points): 66 s on 32 vCPUs (AMD EPYC).", "r²SCAN+rVV10+SOC single point with band energies (12 atoms, 9 k-points, bands at 8 k-points, cell with vacuum): 23 s on 16 vCPUs (AMD EPYC).", "Together these used 3.0 vCPU-hours."]}}